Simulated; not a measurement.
{"formula": "Zr4Ga3", "space_group": "P6/mmm", "property": "plasma frequency and Fermi velocity", "method": {"name": "r²SCAN", "program": "The DFT code and BoltzTraP2 26.3.1", "known_error": "In our tests on 28 metals, its plasma frequencies missed the measured ones by 13% in the median and were mostly too high, most of all in the magnets Fe and FeSn, at 1.7 and 2.6 times the measured."}, "notes": ["BoltzTraP2 interpolated the bands from 793 irreducible k-points. The sums over the Fermi surface are at 300 K, without spin–orbit coupling. The plasma frequency is Drude's, unscreened. All electrons are taken to have one mean free path λ, which isn't calculated. Correlations that make electrons heavier are left out."], "structure": {"cell": {"a": 5.401, "c": 5.3}, "sites": [["Zr", "2c", "1/3", "2/3", 0], ["Zr", "2e", 0, 0, 0.2413], ["Ga", "3g", 0.5, 0, 0.5]], "relaxed_in": "r²SCAN", "starting_structure": "a calculated one from the Alexandria database"}, "values": {"plasma_frequency_eV": 4.1, "rms_fermi_velocity_1e5_m_per_s": 5.97, "resistivity_times_mean_free_path_1e-16_ohm_m2": 18.8, "lowest_plasma_frequency_eV": 3.31, "highest_plasma_frequency_eV": 5.33, "resistivity_times_mean_free_path_along_best_axis_1e-16_ohm_m2": 11.9, "resistivity_times_mean_free_path_along_worst_axis_1e-16_ohm_m2": 26.4}, "ground_state": {"method": "r²SCAN", "program": "dft", "energy_above_hull_meV_per_atom": 62, "magnetic_order": "none"}, "notes_on_the_results": {"notes": ["The plasma frequency is 3.31 eV in the ab plane and 5.33 along c, with a root mean square of 4.10. On their own k-mesh, these sums have 0.34 states per eV and atom at the Fermi level.", "The resistivity times λ is 26.4 × 10⁻¹⁶ Ω m² in the ab plane and 11.9 along c, with a harmonic mean of 18.8."]}, "run_times": {"this_property": ["r²SCAN single point with band energies, 2 runs (7 atoms, 8×8×8 k-mesh): 11 s (bands at 60 k-points) and 13 s (bands at 133 k-points) on 4 vCPUs (AMD EPYC).", "r²SCAN single point with band energies, 5 runs (7 atoms, 8×8×8 k-mesh): from 6 s (bands at 297 k-points) to 11 s (bands at 793 k-points) on 16 vCPUs (AMD EPYC), summing to 47 s.", "BoltzTraP2, band interpolation and Boltzmann transport, 4 runs (7 atoms): from 7 s (4 bands, 60 irreducible k-points) to 11 s (6 bands, 793 irreducible k-points) on 4 vCPUs (AMD EPYC), summing to 35 s.", "Together these used 16 vCPU-minutes."]}}